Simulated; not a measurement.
{"material": "amorphous SiO₂/largely crystalline HfO₂ with an oxide layer of 75% W and 25% Ge", "family": "dipole layers between amorphous silica and largely crystalline hafnia", "design": {"dopant": "W", "codopant": "Ge", "share": 25}, "added_cations_1e14_per_cm2": {"Ge": 1.81, "W": 5.44}, "method": "Learned potentials made this structure. NEP89 quenched the two films, and PET-MAD relaxed them, and then, with every mass set to 25 u, melted the middle of the stack at 5000 K, held it at 3200 K for 4.5 ps, cooled it to 1400 K in 9 ps and then to 100 K, and relaxed it. r²SCAN at 500 eV (PAW, Γ point, dipole correction) then relaxed it for up to 12 steps, towards 0.12 eV/Å. Atoms tagged 0 stayed where the potentials put them, and those tagged 2 moved as one body. The undoped stacks' and crystalline oxides' values were calculated beforehand in the DFT code, with the same PAW files. A threshold shift is the vacuum step of a blank, which is the same stack with a layer of HfO₂, less this stack's.", "check_against_measurements": "This method missed its check: for six elements, differences between mean shifts were 0.32 V off, where 0.25 was allowed and predicting no change gives 0.44. That supports a large change's direction, and not its size. The other quantities are unchecked. No measured shift was compared for Ge. No measured shift was compared for W.", "limits": "There is no silicon channel, gate metal or fixed charge, and the layer was put at the interface by hand. The potentials have no explicit long-range electrostatics. PET-MAD's energies favour large dipoles more than r²SCAN's do, so it probably exaggerates differences between layers. The slab's free faces can set its gap. The melt's height is fixed by an assumed volume for each oxide, which the added thickness mostly repeats.", "note": "This is one small glass. Its step scatters from glass to glass by 0.6 to 1.2 V, depending on the layer, so only the mean of many is a prediction. A state's shares are as the DFT code divides it among the atoms, and another division would give other shares.", "zero_of_the_shifts": "The blank only adds HfO₂ to HfO₂, which should shift nothing, yet its vacuum step lies 0.26 ± 0.05 V from that of the stack with no layer, for an unknown cause. So the zero of these shifts is unsure by about that much, and those from the blank were mostly more negative than the measured ones.", "threshold_shift_of_all_cells_V": {"mean": -0.291, "standard_error": 0.09, "cells": 120, "mean_from_the_stack_with_no_layer": -0.028}, "r2SCAN": {"vacuum_step_hafnia_less_silica_eV": -0.996, "slab_gap_eV": 2.573, "highest_filled_state_shares": {"Si": 0.0, "O": 0.94, "Hf": 0.06, "W": 0.0, "Ge": 0.0}, "lowest_empty_state_shares": {"Si": 0.0, "O": 0.38, "Hf": 0.02, "W": 0.59, "Ge": 0.0}, "threshold_shift_V": -0.621, "largest_force_left_eV_per_angstrom": 0.107, "dopants": {"Ge": {"effective_coordination_number": 3.88, "oxygen_bond_angstrom": 1.74, "share_of_its_oxygens_on_Si": 0.0, "share_of_its_oxygens_on_Hf": 0.43}, "W": {"effective_coordination_number": 4.38, "oxygen_bond_angstrom": 1.821, "share_of_its_oxygens_on_Si": 0.16, "share_of_its_oxygens_on_Hf": 0.4}}, "Si_O_Si_bridges": 46, "oxygens_on_one_Si": 4, "O_O_bonds": 0}, "structure_from_the_learned_potentials": {"cell_angstrom": [10.5, 10.5, 30.0], "elements": "Si O Si O O O O O O Si O O O O Si Si O Si O Si O O O O Si O Si Si O O Si O O Si Si Si O O O Si O Si O O O Si Si Si Si O O O O O O O O O O O Si Si O O Si O O Si O O O O Hf O O O O O O O O O O O Hf Hf Hf O Hf O O O O O Hf Hf O O Hf O Hf O O O Hf O O O O Hf Hf O O Hf O O O O Hf Hf O O Hf Hf O O Hf O O Hf O O O Hf Hf O O O Hf O Hf O Hf O O O O O O O O O W O O O O O O W O O O W W O Ge O O O O W W Ge", "tags": "111010101100101011100001100001100000100110101101111001101110001000011100111121222112111212221112212122221211222122212111211211122111122112212222111111111111111111111111111111", "positions_angstrom": [[4.664, 10.153, 12.438], [10.348, 1.254, 10.208], [2.484, 8.664, 11.483], [9.895, 1.526, 6.027], [6.591, 3.16, 12.805], [2.95, 8.216, 5.305], [3.903, 8.73, 12.263], [3.954, 6.67, 8.73], [9.01, 2.806, 11.994], [10.032, 1.598, 11.765], [7.539, 0.433, 5.258], [5.524, 9.154, 5.23], [8.147, 7.296, 16.749], [8.316, 4.594, 7.67], [6.753, 9.066, 10.721], [4.426, 3.384, 8.553], [4.05, 9.427, 17.485], [7.209, 4.561, 8.842], [2.138, 2.349, 10.235], [0.412, 2.685, 6.57], [1.203, 8.597, 7.216], [1.874, 0.763, 8.194], [1.94, 2.366, 6.154], [7.33, 6.021, 9.545], [8.128, 6.382, 10.914], [10.326, 4.081, 6.005], [7.068, 9.426, 5.7], [8.041, 10.284, 8.3], [0.317, 2.795, 8.199], [2.944, 8.869, 9.904], [0.7, 0.221, 13.22], [9.375, 7.399, 7.25], [2.1, 6.208, 6.799], [9.219, 7.242, 5.633], [4.06, 9.236, 5.959], [2.875, 1.327, 7.004], [0.92, 1.783, 12.671], [3.12, 4.274, 8.224], [8.546, 5.795, 5.308], [7.698, 3.67, 11.664], [6.185, 9.946, 11.951], [1.636, 7.568, 6.026], [4.647, 0.018, 14.014], [5.764, 4.244, 8.199], [7.436, 3.493, 10.078], [3.497, 2.316, 11.103], [8.265, 1.59, 6.136], [4.177, 8.268, 8.991], [0.595, 6.826, 10.336], [4.606, 2.944, 10.101], [7.651, 10.084, 9.833], [0.289, 7.352, 5.1], [3.415, 0.221, 5.96], [9.718, 6.155, 10.809], [1.588, 7.325, 11.514], [9.588, 9.929, 7.964], [7.677, 7.873, 11.312], [3.956, 0.839, 11.59], [9.655, 0.214, 12.595], [7.849, 1.303, 7.714], [10.303, 8.498, 8.014], [2.657, 5.803, 8.274], [1.428, 5.893, 9.322], [7.112, 9.356, 7.332], [8.732, 4.411, 6.127], [4.313, 8.902, 7.511], [8.168, 8.371, 5.099], [1.039, 1.756, 9.212], [1.608, 9.765, 12.298], [0.068, 8.151, 9.551], [4.19, 2.051, 7.65], [7.878, 3.098, 5.634], [4.356, 9.793, 19.479], [6.14, 6.106, 19.222], [0.788, 5.893, 21.289], [2.582, 0.36, 19.392], [0.783, 4.245, 24.9], [3.898, 3.069, 20.266], [4.284, 4.246, 24.9], [0.784, 9.494, 24.901], [9.536, 1.836, 22.891], [4.015, 6.328, 17.5], [6.931, 2.573, 15.774], [7.784, 9.493, 24.9], [6.004, 1.988, 20.781], [7.806, 8.943, 17.807], [6.171, 7.422, 20.789], [4.286, 9.494, 24.901], [2.542, 7.053, 20.776], [6.035, 9.811, 23.081], [6.033, 1.838, 22.891], [9.536, 9.811, 23.08], [7.788, 1.029, 21.161], [0.835, 8.358, 20.845], [0.552, 4.72, 19.581], [2.534, 8.344, 24.471], [4.281, 7.054, 24.838], [3.119, 5.89, 13.645], [9.535, 3.094, 24.473], [7.562, 2.478, 18.973], [4.285, 5.679, 23.37], [7.787, 4.244, 24.901], [7.787, 7.052, 24.841], [4.286, 1.804, 24.848], [9.434, 7.45, 20.798], [2.534, 4.563, 23.082], [7.798, 8.485, 21.117], [10.138, 2.182, 16.044], [9.535, 4.558, 23.078], [6.035, 3.094, 24.474], [9.535, 8.343, 24.472], [4.274, 8.38, 20.875], [0.785, 7.052, 24.845], [4.286, 0.432, 23.375], [2.529, 7.09, 22.887], [4.312, 5.889, 21.205], [0.785, 1.803, 24.847], [0.84, 0.111, 14.817], [7.762, 4.768, 19.508], [0.844, 9.714, 19.358], [2.536, 1.841, 22.893], [0.616, 4.158, 17.699], [9.548, 1.771, 20.433], [2.535, 3.096, 24.475], [4.4, 0.63, 21.262], [9.486, 6.07, 19.3], [2.55, 1.784, 20.795], [6.036, 4.561, 23.083], [6.036, 7.087, 22.889], [4.508, 4.813, 19.377], [7.796, 5.971, 21.257], [2.503, 5.469, 19.449], [6.179, 3.914, 20.498], [7.786, 0.429, 23.374], [0.784, 5.681, 23.371], [0.592, 0.52, 21.098], [2.505, 8.223, 18.95], [7.785, 1.802, 24.843], [0.786, 0.431, 23.374], [6.343, 9.097, 15.945], [7.787, 5.678, 23.371], [9.538, 7.086, 22.889], [6.035, 8.344, 24.471], [2.536, 9.815, 23.084], [7.952, 4.551, 17.514], [5.398, 1.059, 19.026], [1.447, 6.967, 16.652], [7.369, 0.421, 17.518], [4.998, 1.015, 16.448], [4.567, 3.705, 14.778], [3.418, 3.276, 12.391], [6.196, 8.834, 19.054], [4.802, 9.843, 15.766], [1.022, 2.902, 20.306], [9.282, 3.715, 20.358], [9.178, 9.883, 16.298], [3.552, 8.406, 15.437], [9.599, 5.008, 15.338], [9.438, 8.866, 19.036], [2.315, 4.4, 13.424], [7.716, 5.251, 12.019], [1.287, 9.823, 17.25], [6.896, 5.315, 15.033], [6.25, 3.697, 14.561], [2.946, 7.656, 17.103], [10.213, 0.904, 18.491], [0.227, 3.876, 16.074], [5.552, 8.492, 9.807], [5.325, 3.471, 17.891], [0.972, 4.753, 12.435], [1.653, 3.816, 15.071], [0.024, 0.423, 16.561], [6.375, 1.96, 17.648], [8.248, 5.67, 16.267]]}, "structure_after_r2SCAN": {"cell_angstrom": [10.5, 10.5, 30.0], "elements": "Si O Si O O O O O O Si O O O O Si Si O Si O Si O O O O Si O Si Si O O Si O O Si Si Si O O O Si O Si O O O Si Si Si Si O O O O O O O O O O O Si Si O O Si O O Si O O O O Hf O O O O O O O O O O O Hf Hf Hf O Hf O O O O O Hf Hf O O Hf O Hf O O O Hf O O O O Hf Hf O O Hf O O O O Hf Hf O O Hf Hf O O Hf O O Hf O O O Hf Hf O O O Hf O Hf O Hf O O O O O O O O O W O O O O O O W O O O W W O Ge O O O O W W Ge", "tags": "111010101100101011100001100001100000100110101101111001101110001000011100111121222112111212221112212122221211222122212111211211122111122112212222111111111111111111111111111111", "positions_angstrom": [[4.664, 10.074, 12.399], [10.352, 1.245, 10.202], [2.491, 8.621, 11.447], [9.895, 1.526, 6.027], [6.545, 3.067, 12.736], [2.95, 8.216, 5.305], [3.912, 8.645, 12.221], [3.954, 6.67, 8.73], [8.992, 2.746, 12.002], [10.025, 1.551, 11.764], [7.539, 0.433, 5.258], [5.524, 9.154, 5.23], [8.141, 7.082, 16.656], [8.316, 4.594, 7.67], [6.774, 9.03, 10.715], [4.426, 3.384, 8.553], [4.046, 9.185, 17.412], [7.213, 4.539, 8.84], [2.153, 2.32, 10.23], [0.412, 2.685, 6.57], [1.203, 8.597, 7.216], [1.874, 0.763, 8.194], [1.94, 2.366, 6.154], [7.32, 5.99, 9.556], [8.125, 6.335, 10.923], [10.326, 4.081, 6.005], [7.068, 9.426, 5.7], [8.041, 10.284, 8.3], [0.317, 2.795, 8.199], [2.943, 8.85, 9.875], [0.7, 0.146, 13.182], [9.375, 7.399, 7.25], [2.1, 6.208, 6.799], [9.219, 7.242, 5.633], [4.06, 9.236, 5.959], [2.875, 1.327, 7.004], [0.907, 1.727, 12.679], [3.12, 4.274, 8.224], [8.546, 5.795, 5.308], [7.685, 3.611, 11.648], [6.199, 9.89, 11.952], [1.636, 7.568, 6.026], [4.603, -0.069, 13.97], [5.764, 4.244, 8.199], [7.453, 3.455, 10.055], [3.527, 2.232, 11.067], [8.265, 1.59, 6.136], [4.19, 8.261, 8.985], [0.584, 6.801, 10.325], [4.62, 2.922, 10.091], [7.668, 10.059, 9.834], [0.289, 7.352, 5.1], [3.415, 0.221, 5.96], [9.715, 6.12, 10.802], [1.588, 7.288, 11.495], [9.588, 9.929, 7.964], [7.682, 7.83, 11.313], [3.985, 0.741, 11.497], [9.662, 0.141, 12.548], [7.849, 1.303, 7.714], [10.303, 8.498, 8.014], [2.657, 5.803, 8.274], [1.417, 5.88, 9.305], [7.112, 9.356, 7.332], [8.732, 4.411, 6.127], [4.313, 8.902, 7.511], [8.168, 8.371, 5.099], [1.039, 1.752, 9.211], [1.628, 9.748, 12.222], [0.06, 8.134, 9.549], [4.19, 2.051, 7.65], [7.878, 3.098, 5.634], [4.394, 9.552, 19.39], [6.134, 5.828, 19.137], [0.799, 5.631, 21.205], [2.599, 0.078, 19.323], [0.801, 3.98, 24.82], [3.927, 2.788, 20.226], [4.302, 3.98, 24.82], [0.802, 9.229, 24.821], [9.554, 1.57, 22.811], [3.973, 6.136, 17.342], [6.916, 2.353, 15.675], [7.802, 9.228, 24.82], [6.027, 1.723, 20.709], [7.828, 8.724, 17.723], [6.174, 7.149, 20.706], [4.303, 9.228, 24.82], [2.554, 6.791, 20.684], [6.053, 9.546, 23.001], [6.051, 1.572, 22.811], [9.553, 9.545, 23.0], [7.812, 0.77, 21.079], [0.849, 8.098, 20.775], [0.567, 4.452, 19.516], [2.552, 8.078, 24.391], [4.299, 6.788, 24.758], [3.128, 5.743, 13.567], [9.553, 2.829, 24.393], [7.571, 2.238, 18.872], [4.303, 5.413, 23.29], [7.804, 3.979, 24.821], [7.805, 6.787, 24.761], [4.304, 1.538, 24.768], [9.445, 7.184, 20.722], [2.552, 4.297, 23.002], [7.801, 8.21, 21.037], [10.149, 1.97, 15.991], [9.553, 4.293, 22.998], [6.053, 2.828, 24.394], [9.553, 8.077, 24.392], [4.272, 8.106, 20.757], [0.802, 6.787, 24.765], [4.304, 0.166, 23.295], [2.547, 6.824, 22.807], [4.331, 5.625, 21.136], [0.803, 1.538, 24.766], [0.865, -0.049, 14.759], [7.774, 4.506, 19.422], [0.862, 9.44, 19.283], [2.554, 1.576, 22.813], [0.624, 3.93, 17.626], [9.581, 1.516, 20.386], [2.552, 2.83, 24.395], [4.423, 0.351, 21.181], [9.498, 5.805, 19.218], [2.564, 1.501, 20.72], [6.054, 4.296, 23.003], [6.053, 6.821, 22.809], [4.516, 4.516, 19.336], [7.809, 5.704, 21.169], [2.529, 5.198, 19.377], [6.203, 3.645, 20.437], [7.804, 0.163, 23.293], [0.802, 5.415, 23.291], [0.624, 0.254, 21.029], [2.446, 7.942, 18.843], [7.803, 1.537, 24.763], [0.804, 0.166, 23.294], [6.296, 8.895, 15.83], [7.805, 5.412, 23.291], [9.556, 6.821, 22.809], [6.052, 8.078, 24.391], [2.554, 9.549, 23.004], [7.965, 4.316, 17.421], [5.419, 0.813, 18.95], [1.4, 6.741, 16.507], [7.369, 0.187, 17.423], [4.978, 0.801, 16.417], [4.531, 3.562, 14.779], [3.452, 3.131, 12.394], [6.227, 8.583, 18.969], [4.755, 9.647, 15.686], [1.046, 2.635, 20.232], [9.298, 3.45, 20.276], [9.193, 9.652, 16.209], [3.496, 8.244, 15.329], [9.598, 4.8, 15.26], [9.443, 8.609, 18.961], [2.304, 4.264, 13.352], [7.719, 5.19, 12.014], [1.299, 9.595, 17.162], [6.888, 5.116, 14.983], [6.206, 3.519, 14.517], [2.886, 7.447, 16.983], [10.218, 0.653, 18.429], [0.215, 3.666, 16.003], [5.568, 8.476, 9.794], [5.312, 3.223, 17.826], [1.012, 4.628, 12.297], [1.631, 3.667, 14.987], [0.027, 0.205, 16.513], [6.378, 1.727, 17.558], [8.257, 5.458, 16.193]]}, "run_times": ["melt and quench of 2 cells with the learned potential PET-MAD, 64 runs (174 atoms): 2,269 to 6,109 s each on 4 vCPUs (AMD EPYC, Intel Xeon).", "r²SCAN relaxation, 127 runs (174 atoms): 127 to 1,361 s each on 16 vCPUs (AMD EPYC, Intel Xeon).", "HSE06 single point, 4 runs (174 atoms): 421 to 807 s each on 16 vCPUs (AMD EPYC, Intel Xeon)."]}